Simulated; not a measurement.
{"formula": "La2Au4Ge3Sb", "space_group": "P-4m2", "property": "orbital make-up of the electronic states", "method": {"name": "r²SCAN, with Löwdin's projections of the states", "program": "our DFT code", "known_error": "In our tests on 61 crystals, our DFT code and VASP agreed within 0.05 eV on a centre and 1 point on a share nine times in ten, but another choice of orbitals often changes a share by 10 to 60% of itself, and typically moves a centre by 0.1 eV, or by 0.3 for an early metal's d and 0.7 for a metal's p."}, "notes": ["Our DFT code projects the states on free atoms' orbitals, made orthogonal by Löwdin's method, and our own script averages over energy, so counts and shares are approximate.", "A shell's centre is the mean energy of the middle 80% of its filled states, over all its element's atoms, and its marks are the means around their 10% and 90% points. Its count includes its share of the bonds, so a formally empty shell has one too.", "Energies are from the Fermi level, and states are counted down to −12 eV, or −17 for La 5d, Ge 4s, Ge 4p, Sb 5s and Sb 5p. A shell may have gaps between its marks, so its centre is a mean and needn't be a level. Weight in a distant band can pull a mark far out, and the centre too.", "Densities of states are of both spins, and are converged to about 5%, except beside narrow peaks and in dips. Those at the Fermi level are averaged over about 0.1 eV, so beside a steep edge they take in its tail.", "The rest of the states lies in shells that aren't named, such as most elements' outer s, or in no orbital, as between the atoms. Most metals' empty p shells aren't projected on, so their neighbours' counts and shares take in part of that weight.", "The d shell of La is wide enough to take in part of the neighbours' states, so its weight in the filled states and at the Fermi level can be too high.", "The f shell of La is empty in the free atom, so its count is mixed in from other states, and its weight in the filled states and at the Fermi level depends much on the projection.", "These states are calculated without spin–orbit coupling, which would split Au 5d and Sb 5p."], "values": {"filled_shells": {"La 5d": {"electrons_per_atom": 2.1, "centre_eV": -2.7, "lower_mark_eV": -7.9, "upper_mark_eV": -0.4}, "La 4f": {"electrons_per_atom": 0.2, "centre_eV": -1.87, "lower_mark_eV": -5.7, "upper_mark_eV": -0.1}, "Au 5d": {"electrons_per_atom": 9.6, "centre_eV": -5.25, "lower_mark_eV": -6.4, "upper_mark_eV": -3.5}, "Ge 4s": {"electrons_per_atom": 1.6, "centre_eV": -8.65, "lower_mark_eV": -10.7, "upper_mark_eV": -2.5}, "Ge 4p": {"electrons_per_atom": 3.0, "centre_eV": -3.43, "lower_mark_eV": -6.6, "upper_mark_eV": -0.6}, "Sb 5s": {"electrons_per_atom": 1.7, "centre_eV": -9.7, "lower_mark_eV": -11.9, "upper_mark_eV": -3.0}, "Sb 5p": {"electrons_per_atom": 3.4, "centre_eV": -3.85, "lower_mark_eV": -7.5, "upper_mark_eV": -0.9}}, "states_at_the_fermi_level_per_eV_per_atom": 0.43, "mean_states_per_eV_per_atom_in_ranges_from_the_fermi_level": {"−1.5 to 0 eV": 0.46, "−0.3 to 0 eV": 0.45, "0 to 0.3 eV": 0.24, "0 to 1.5 eV": 0.41}, "shares_at_the_fermi_level_percent": {"Ge 4p": 33, "La 5d": 28, "Au 5d": 11, "Sb 5p": 8, "La 4f": 6, "Ge 4s": 3, "Sb 5s": 2, "the rest": 9}, "states_at_the_fermi_level_per_eV_per_atom_of_its_element": {"La 5d": 0.6, "La 4f": 0.13, "Au 5d": 0.12, "Ge 4s": 0.037, "Ge 4p": 0.47, "Sb 5s": 0.086, "Sb 5p": 0.33}}, "structure": {"cell": {"a": 4.494, "c": 10.965}, "sites": [["La", "2g", 0, 0.5, 0.2305], ["Au", "1a", 0, 0, 0], ["Au", "1b", 0.5, 0.5, 0], ["Au", "2g", 0, 0.5, 0.6476], ["Ge", "1c", 0.5, 0.5, 0.5], ["Ge", "2g", 0, 0.5, 0.8741], ["Sb", "1d", 0, 0, 0.5]], "relaxed_in": "r²SCAN", "starting_structure": "a calculated one from the Alexandria database"}, "ground_state": {"method": "r²SCAN", "program": "our DFT code", "energy_above_hull_meV_per_atom": 54, "magnetic_order": "none"}, "notes_on_the_results": {"notes": ["Within 1.5 eV of the Fermi level the density of states, per eV and atom and averaged over about 0.1 eV, is highest (1.29) at the upper end of that range. Within 1.5 eV of the Fermi level it is lowest (0.18) at +0.25 eV."]}, "run_times": {"this_property": ["Our DFT code, r²SCAN single point with density of states (10 atoms, 256 k-points, 1,350-point k-mesh for the density of states): 40 s on 16 vCPUs (AMD EPYC)."]}}